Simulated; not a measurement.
{"material": "amorphous Nd₀.₆Sc₀.₄O₁.₀₉N₀.₂₇ on GaN", "family": "amorphous insulators on GaN and silicon carbide", "design": {"channel": "GaN", "host": "Nd", "guest": "Sc", "share": 0.4, "nitrogen": 0.2}, "what": "one periodic stack of amorphous Nd₀.₆Sc₀.₄O₁.₀₉N₀.₂₇ and GaN(0001), with two interfaces", "formula": "Ga120Nd27Sc18H18N135O54", "method": "Quenched from the melt with the learned potential PET-MAD, and partly relaxed in r²SCAN (our DFT code) with the channel's inner planes held. The barriers use this stack's line-up, HSE06 edges for the channel, and dielectric-dependent PBE0 edges for the vibrating glass. The channel is two mirrored halves, whose backs are capped with hydrogen and face each other across a gap.", "check_against_measurements": {"summary": "Barriers for holes were compared with 18 photoemission values from three groups, mostly of simple oxides on GaN. A change of insulator within one group's values was 0.63 eV off, against 1.03 eV for predicting no change, but among the metal oxides alone it was hardly better than predicting no change. Barriers for electrons failed the same check (1.6 eV off, no better than no change), and oxynitrides, the interface's own dipole and the other properties are unchecked.", "properties": {"barrier for holes": {"bar": "missed, with an error in a change of 0.63 eV, where 0.5 was allowed and predicting no change gives 1.03", "least_change_taken_as_resolved": "0.65 eV"}}, "failed": {"barrier for electrons": "an error in a change of 1.63 eV, against a bar of 0.50 and 1.60 for predicting no change"}}, "known_limit": "Against 12 measured cases on GaN and SiC, ten of this method's conduction edges were within about 0.8 eV, as often high as low. MgO's was about 3 eV too low, and that of an oxide of Al and Ti 1.5 eV too high. So a change in the barrier for electrons between insulators was no better than predicting none. Where our DFT code holds a lanthanide's 4f shell in the core, it uses pslibrary's PAW files with an added f projector. That projector was set by agreement with VASP, so a repeat in VASP isn't wholly independent.", "caveats": ["The learned potential treated Nd as La. DFT has Nd with its 4f shell in the core, so the edges leave out any 4f levels.", "By our own rule, a cell is partly crystallised if its cations' strongest Bragg peak is over half a perfect crystal's. Glassy ones have 0.15 to 0.4 of it, and some lie between.", "The hybrid's gaps of these glasses can miss those of real films by about 2 eV either way. Silica's is 9.9 eV against a measured 8.9 (Afanas'ev and Stesmans, 2000), and MgO's barriers on GaN are 2.3 eV for holes and 0.1 for electrons, against a measured 1.2 and 2.8 (Supardan and colleagues, 2019)."], "quench_ps": 13.8, "partly_crystallised": false, "strongest_bragg_peak_of_the_cations": 0.312, "barriers_ev": {"electrons": 0.927, "holes": -0.429}, "r2scan_gap_at_one_k_point_ev": 1.455, "largest_force_left_ev_angstrom": 1.221, "structure_from_learned_potential": {"lattice_angstrom": [[9.567, 5.524, 0.0], [-9.567, 5.524, 0.0], [0.0, 0.0, 49.005]], "sites_fractional": [["Ga", 0.0065, 0.5025, 0.5737], ["Ga", 0.166, 0.8343, 0.5728], ["Ga", 0.9959, 0.9901, 0.574], ["Ga", 0.1602, 0.3252, 0.5737], ["Ga", 0.3326, 0.6686, 0.5729], ["Ga", 0.329, 0.1598, 0.5609], ["Ga", 0.4937, 0.4981, 0.5759], ["Ga", 0.6648, 0.8354, 0.5652], ["Ga", 0.4998, 0.0109, 0.5749], ["Ga", 0.6719, 0.3341, 0.5748], ["Ga", 0.8342, 0.665, 0.5721], ["Ga", 0.8333, 0.1732, 0.5714], ["N", 0.1681, 0.6685, 0.5592], ["N", 0.3335, 0.9959, 0.5568], ["N", 0.1597, 0.1598, 0.5594], ["N", 0.3294, 0.496, 0.561], ["N", 0.4989, 0.8393, 0.5602], ["N", 0.5001, 0.333, 0.561], ["N", 0.6613, 0.6636, 0.5606], ["N", 0.8347, 0.0024, 0.5598], ["N", 0.6666, 0.17, 0.5589], ["N", 0.8349, 0.4978, 0.5601], ["N", 0.9965, 0.8309, 0.5584], ["N", 0.0027, 0.3354, 0.559], ["Ga", 0.1661, 0.6664, 0.5197], ["Ga", 0.3333, 0.9958, 0.5177], ["Ga", 0.1623, 0.1662, 0.5184], ["Ga", 0.3327, 0.4994, 0.5205], ["Ga", 0.4975, 0.8342, 0.5192], ["Ga", 0.5043, 0.337, 0.5192], ["Ga", 0.6663, 0.6645, 0.5192], ["Ga", 0.8354, 0.0023, 0.5189], ["Ga", 0.6661, 0.1671, 0.5196], ["Ga", 0.8344, 0.4992, 0.52], ["Ga", 0.0001, 0.8332, 0.5193], ["Ga", 0.0007, 0.3348, 0.5195], ["N", 0.0, 0.5, 0.5065], ["N", 0.1667, 0.8333, 0.5065], ["N", 0.0, 0.0, 0.5065], ["N", 0.1667, 0.3333, 0.5065], ["N", 0.3333, 0.6667, 0.5065], ["N", 0.3333, 0.1667, 0.5065], ["N", 0.5, 0.5, 0.5065], ["N", 0.6667, 0.8333, 0.5065], ["N", 0.5, 0.0, 0.5065], ["N", 0.6667, 0.3333, 0.5065], ["N", 0.8333, 0.6667, 0.5065], ["N", 0.8333, 0.1667, 0.5065], ["Ga", 0.0, 0.5, 0.4665], ["Ga", 0.1667, 0.8333, 0.4665], ["Ga", 0.0, 0.0, 0.4665], ["Ga", 0.1667, 0.3333, 0.4665], ["Ga", 0.3333, 0.6667, 0.4665], ["Ga", 0.3333, 0.1667, 0.4665], ["Ga", 0.5, 0.5, 0.4665], ["Ga", 0.6667, 0.8333, 0.4665], ["Ga", 0.5, 0.0, 0.4665], ["Ga", 0.6667, 0.3333, 0.4665], ["Ga", 0.8333, 0.6667, 0.4665], ["Ga", 0.8333, 0.1667, 0.4665], ["N", 0.1667, 0.6667, 0.4535], ["N", 0.3333, 1.0, 0.4535], ["N", 0.1667, 0.1667, 0.4535], ["N", 0.3333, 0.5, 0.4535], ["N", 0.5, 0.8333, 0.4535], ["N", 0.5, 0.3333, 0.4535], ["N", 0.6667, 0.6667, 0.4535], ["N", 0.8333, 1.0, 0.4535], ["N", 0.6667, 0.1667, 0.4535], ["N", 0.8333, 0.5, 0.4535], ["N", 0.0, 0.8333, 0.4535], ["N", 1.0, 0.3333, 0.4535], ["Ga", 0.1667, 0.6667, 0.4136], ["Ga", 0.3333, 1.0, 0.4136], ["Ga", 0.1667, 0.1667, 0.4136], ["Ga", 0.3333, 0.5, 0.4136], ["Ga", 0.5, 0.8333, 0.4136], ["Ga", 0.5, 0.3333, 0.4136], ["Ga", 0.6667, 0.6667, 0.4136], ["Ga", 0.8333, 1.0, 0.4136], ["Ga", 0.6667, 0.1667, 0.4136], ["Ga", 0.8333, 0.5, 0.4136], ["Ga", 0.0, 0.8333, 0.4136], ["Ga", 1.0, 0.3333, 0.4136], ["N", 0.0, 0.5, 0.4005], ["N", 0.1667, 0.8333, 0.4005], ["N", 0.0, 0.0, 0.4005], ["N", 0.1667, 0.3333, 0.4005], ["N", 0.3333, 0.6667, 0.4005], ["N", 0.3333, 0.1667, 0.4005], ["N", 0.5, 0.5, 0.4005], ["N", 0.6667, 0.8333, 0.4005], ["N", 0.5, 0.0, 0.4005], ["N", 0.6667, 0.3333, 0.4005], ["N", 0.8333, 0.6667, 0.4005], ["N", 0.8333, 0.1667, 0.4005], ["Ga", 0.0, 0.5, 0.3606], ["Ga", 0.1667, 0.8333, 0.3606], ["Ga", 0.0, 0.0, 0.3606], ["Ga", 0.1667, 0.3333, 0.3606], ["Ga", 0.3333, 0.6667, 0.3606], ["Ga", 0.3333, 0.1667, 0.3606], ["Ga", 0.5, 0.5, 0.3606], ["Ga", 0.6667, 0.8333, 0.3606], ["Ga", 0.5, 0.0, 0.3606], ["Ga", 0.6667, 0.3333, 0.3606], ["Ga", 0.8333, 0.6667, 0.3606], ["Ga", 0.8333, 0.1667, 0.3606], ["N", 0.1667, 0.6667, 0.3475], ["N", 0.3333, 1.0, 0.3475], ["N", 0.1667, 0.1667, 0.3475], ["N", 0.3333, 0.5, 0.3475], ["N", 0.5, 0.8333, 0.3475], ["N", 0.5, 0.3333, 0.3475], ["N", 0.6667, 0.6667, 0.3475], ["N", 0.8333, 1.0, 0.3475], ["N", 0.6667, 0.1667, 0.3475], ["N", 0.8333, 0.5, 0.3475], ["N", 0.0, 0.8333, 0.3475], ["N", 1.0, 0.3333, 0.3475], ["H", 0.3333, 1.0, 0.3267], ["H", 0.1667, 0.1667, 0.3267], ["H", 0.3333, 0.5, 0.3267], ["H", 0.5, 0.8333, 0.3267], ["H", 0.6667, 0.6667, 0.3267], ["H", 0.6667, 0.1667, 0.3267], ["H", 0.8333, 0.5, 0.3267], ["H", 0.0, 0.8333, 0.3267], ["H", 1.0, 0.3333, 0.3267], ["Ga", 0.0108, 0.5072, 0.9986], ["Ga", 0.1704, 0.8353, 0.9993], ["Ga", 0.9815, 0.9822, 0.9999], ["Ga", 0.1653, 0.3263, 0.9992], ["Ga", 0.3381, 0.6684, 0.0085], ["Ga", 0.3406, 0.1644, 0.9994], ["Ga", 0.4984, 0.5057, 0.9995], ["Ga", 0.6843, 0.8286, 0.0026], ["Ga", 0.5068, 0.9979, 0.9992], ["Ga", 0.6746, 0.3575, 0.9994], ["Ga", 0.8333, 0.6776, 0.0007], ["Ga", 0.832, 0.1879, 0.9969], ["N", 0.1733, 0.6729, 0.0138], ["N", 0.3388, 0.9979, 0.0126], ["N", 0.163, 0.1551, 0.0107], ["N", 0.3294, 0.496, 0.0136], ["N", 0.5121, 0.8321, 0.0134], ["N", 0.4984, 0.3386, 0.0123], ["N", 0.6623, 0.6569, 0.0161], ["N", 0.8332, 0.0152, 0.0129], ["N", 0.6628, 0.1775, 0.0118], ["N", 0.8474, 0.5132, 0.013], ["N", 0.0067, 0.8338, 0.014], ["N", 0.0049, 0.3386, 0.0123], ["Ga", 0.1647, 0.6671, 0.0539], ["Ga", 0.3339, 0.9997, 0.0526], ["Ga", 0.1661, 0.1644, 0.052], ["Ga", 0.333, 0.497, 0.0539], ["Ga", 0.5036, 0.8357, 0.054], ["Ga", 0.5003, 0.334, 0.0526], ["Ga", 0.6659, 0.6646, 0.0547], ["Ga", 0.8344, 0.0039, 0.053], ["Ga", 0.6669, 0.1686, 0.0521], ["Ga", 0.8353, 0.5016, 0.0528], ["Ga", 0.001, 0.8334, 0.0535], ["Ga", 0.0001, 0.3335, 0.0523], ["N", 0.0, 0.5, 0.0661], ["N", 0.1667, 0.8333, 0.0661], ["N", 0.0, 0.0, 0.0661], ["N", 0.1667, 0.3333, 0.0661], ["N", 0.3333, 0.6667, 0.0661], ["N", 0.3333, 0.1667, 0.0661], ["N", 0.5, 0.5, 0.0661], ["N", 0.6667, 0.8333, 0.0661], ["N", 0.5, 0.0, 0.0661], ["N", 0.6667, 0.3333, 0.0661], ["N", 0.8333, 0.6667, 0.0661], ["N", 0.8333, 0.1667, 0.0661], ["Ga", 0.0, 0.5, 0.106], ["Ga", 0.1667, 0.8333, 0.106], ["Ga", 0.0, 0.0, 0.106], ["Ga", 0.1667, 0.3333, 0.106], ["Ga", 0.3333, 0.6667, 0.106], ["Ga", 0.3333, 0.1667, 0.106], ["Ga", 0.5, 0.5, 0.106], ["Ga", 0.6667, 0.8333, 0.106], ["Ga", 0.5, 0.0, 0.106], ["Ga", 0.6667, 0.3333, 0.106], ["Ga", 0.8333, 0.6667, 0.106], ["Ga", 0.8333, 0.1667, 0.106], ["N", 0.1667, 0.6667, 0.1191], ["N", 0.3333, 1.0, 0.1191], ["N", 0.1667, 0.1667, 0.1191], ["N", 0.3333, 0.5, 0.1191], ["N", 0.5, 0.8333, 0.1191], ["N", 0.5, 0.3333, 0.1191], ["N", 0.6667, 0.6667, 0.1191], ["N", 0.8333, 1.0, 0.1191], ["N", 0.6667, 0.1667, 0.1191], ["N", 0.8333, 0.5, 0.1191], ["N", 0.0, 0.8333, 0.1191], ["N", 1.0, 0.3333, 0.1191], ["Ga", 0.1667, 0.6667, 0.159], ["Ga", 0.3333, 1.0, 0.159], ["Ga", 0.1667, 0.1667, 0.159], ["Ga", 0.3333, 0.5, 0.159], ["Ga", 0.5, 0.8333, 0.159], ["Ga", 0.5, 0.3333, 0.159], ["Ga", 0.6667, 0.6667, 0.159], ["Ga", 0.8333, 1.0, 0.159], ["Ga", 0.6667, 0.1667, 0.159], ["Ga", 0.8333, 0.5, 0.159], ["Ga", 0.0, 0.8333, 0.159], ["Ga", 1.0, 0.3333, 0.159], ["N", 0.0, 0.5, 0.1721], ["N", 0.1667, 0.8333, 0.1721], ["N", 0.0, 0.0, 0.1721], ["N", 0.1667, 0.3333, 0.1721], ["N", 0.3333, 0.6667, 0.1721], ["N", 0.3333, 0.1667, 0.1721], ["N", 0.5, 0.5, 0.1721], ["N", 0.6667, 0.8333, 0.1721], ["N", 0.5, 0.0, 0.1721], ["N", 0.6667, 0.3333, 0.1721], ["N", 0.8333, 0.6667, 0.1721], ["N", 0.8333, 0.1667, 0.1721], ["Ga", 0.0, 0.5, 0.212], ["Ga", 0.1667, 0.8333, 0.212], ["Ga", 0.0, 0.0, 0.212], ["Ga", 0.1667, 0.3333, 0.212], ["Ga", 0.3333, 0.6667, 0.212], ["Ga", 0.3333, 0.1667, 0.212], ["Ga", 0.5, 0.5, 0.212], ["Ga", 0.6667, 0.8333, 0.212], ["Ga", 0.5, 0.0, 0.212], ["Ga", 0.6667, 0.3333, 0.212], ["Ga", 0.8333, 0.6667, 0.212], ["Ga", 0.8333, 0.1667, 0.212], ["N", 0.1667, 0.6667, 0.2251], ["N", 0.3333, 1.0, 0.2251], ["N", 0.1667, 0.1667, 0.2251], ["N", 0.3333, 0.5, 0.2251], ["N", 0.5, 0.8333, 0.2251], ["N", 0.5, 0.3333, 0.2251], ["N", 0.6667, 0.6667, 0.2251], ["N", 0.8333, 1.0, 0.2251], ["N", 0.6667, 0.1667, 0.2251], ["N", 0.8333, 0.5, 0.2251], ["N", 0.0, 0.8333, 0.2251], ["N", 1.0, 0.3333, 0.2251], ["H", 0.3333, 1.0, 0.2459], ["H", 0.1667, 0.1667, 0.2459], ["H", 0.3333, 0.5, 0.2459], ["H", 0.5, 0.8333, 0.2459], ["H", 0.6667, 0.6667, 0.2459], ["H", 0.6667, 0.1667, 0.2459], ["H", 0.8333, 0.5, 0.2459], ["H", 0.0, 0.8333, 0.2459], ["H", 1.0, 0.3333, 0.2459], ["Sc", 0.2924, 0.89, 0.8863], ["Sc", 0.5091, 0.9932, 0.8153], ["O", 0.9831, 0.8765, 0.8042], ["O", 0.5789, 0.4947, 0.6796], ["Nd", 0.7082, 0.3303, 0.9309], ["O", 0.838, 0.6612, 0.6091], ["O", 0.6746, 0.3465, 0.6138], ["O", 0.8496, 0.5399, 0.7143], ["Nd", 0.7563, 0.9826, 0.9461], ["Nd", 0.6726, 0.6549, 0.644], ["Nd", 0.3758, 0.3425, 0.9355], ["O", 0.3301, 0.2002, 0.6631], ["Sc", 0.2959, 0.6347, 0.7005], ["Nd", 0.6641, 0.6332, 0.8752], ["Nd", 0.4149, 0.2278, 0.6224], ["N", 0.1784, 0.868, 0.6093], ["N", 0.734, 0.264, 0.7395], ["O", 0.5744, 0.9824, 0.7748], ["Sc", 0.0171, 0.828, 0.6315], ["O", 0.0282, 0.5094, 0.6115], ["O", 0.9731, 0.8478, 0.7111], ["O", 0.1914, 0.3232, 0.9622], ["N", 0.4175, 0.2596, 0.7208], ["O", 0.6393, 0.7648, 0.9224], ["Nd", 0.9839, 0.3307, 0.6955], ["O", 0.4713, 0.9374, 0.9104], ["O", 0.3933, 0.1675, 0.9621], ["O", 0.4522, 0.4454, 0.8552], ["Sc", 0.7075, 0.645, 0.9429], ["N", 0.8165, 0.2135, 0.9586], ["Sc", 0.0325, 0.6561, 0.9344], ["O", 0.4722, 0.6947, 0.8777], ["Nd", 0.8049, 0.1007, 0.7535], ["Sc", 0.3816, 0.3545, 0.6889], ["O", 0.2642, 0.0247, 0.9099], ["N", 0.5217, 0.0633, 0.674], ["O", 0.3455, 0.6742, 0.6103], ["N", 0.9156, 0.459, 0.9105], ["O", 0.2802, 0.4601, 0.9099], ["Nd", 0.7219, 0.6688, 0.7165], ["O", 0.3967, 0.9242, 0.8503], ["Sc", 0.0198, 0.6887, 0.6882], ["Nd", 0.1968, 0.9701, 0.8295], ["Nd", 0.5143, 0.414, 0.8118], ["N", 0.8748, 0.6439, 0.6589], ["N", 0.9465, 0.2388, 0.7956], ["O", 0.0292, 0.127, 0.7317], ["Sc", 0.188, 0.7342, 0.7537], ["O", 0.9293, 0.0933, 0.9158], ["O", 0.1657, 0.4948, 0.8504], ["Sc", 0.9234, 0.0037, 0.6966], ["Sc", 0.3226, 0.5011, 0.8701], ["N", 0.6969, 0.0651, 0.8339], ["O", 0.4265, 0.6224, 0.7303], ["Nd", 0.7786, 0.2912, 0.8117], ["O", 0.2504, 0.954, 0.7528], ["O", 0.7212, 0.9972, 0.6447], ["O", 0.4984, 0.5502, 0.9623], ["Nd", 0.404, 0.7003, 0.9278], ["Sc", 0.8856, 0.4733, 0.7497], ["Nd", 0.1525, 0.4844, 0.8029], ["Nd", 0.5066, 0.7275, 0.7706], ["O", 0.433, 0.7387, 0.6713], ["N", 0.0876, 0.485, 0.7429], ["O", 0.1529, 0.8659, 0.665], ["N", 0.3659, 0.4805, 0.7864], ["O", 0.0996, 0.0819, 0.8506], ["N", 0.4944, 0.0577, 0.6113], ["Sc", 0.3474, 0.9846, 0.9442], ["Nd", 0.0313, 0.3388, 0.932], ["O", 0.6026, 0.4739, 0.9145], ["O", 0.4904, 0.9409, 0.9631], ["O", 0.7226, 0.5981, 0.8305], ["O", 0.7082, 0.4657, 0.9659], ["O", 0.4839, 0.4735, 0.6135], ["Sc", 0.6747, 0.1511, 0.635], ["Nd", 0.2084, 0.4884, 0.6358], ["O", 0.8152, 0.326, 0.6609], ["O", 0.8379, 0.1927, 0.6084], ["O", 0.2991, 0.7254, 0.7852], ["O", 0.0565, 0.5335, 0.962], ["Nd", 0.2396, 0.3763, 0.7452], ["N", 0.4921, 0.1689, 0.8065], ["Sc", 0.8637, 0.4905, 0.6331], ["O", 0.2, 0.706, 0.9088], ["Nd", 0.0158, 0.9508, 0.8938], ["O", 0.8936, 0.7221, 0.9205], ["O", 0.1696, 0.8346, 0.9612], ["O", 0.2341, 0.7711, 0.7131], ["Nd", 0.9039, 0.0333, 0.826], ["O", 0.7966, 0.8805, 0.8658], ["Nd", 0.6551, 0.3097, 0.6966], ["Sc", 0.6199, 0.9334, 0.6796], ["O", 0.1358, 0.2861, 0.6111], ["O", 0.9945, 0.6885, 0.7656], ["Nd", 0.3435, 0.8589, 0.6375], ["O", 0.0071, 0.156, 0.6682], ["N", 0.1027, 0.8221, 0.8652], ["O", 0.7827, 0.0642, 0.7053], ["O", 0.9561, 0.528, 0.8215], ["Nd", 0.62, 0.9401, 0.8746], ["Nd", 0.0275, 0.5816, 0.869], ["Nd", 0.0237, 0.9251, 0.7564], ["O", 0.7428, 0.4658, 0.7829], ["Nd", 0.4884, 0.1432, 0.7591], ["O", 0.7368, 0.8187, 0.6835], ["Nd", 0.3027, 0.0145, 0.6979], ["Sc", 0.8789, 0.6409, 0.8037], ["N", 0.8169, 0.824, 0.9735], ["Sc", 0.9357, 0.1136, 0.6301], ["O", 0.1073, 0.5573, 0.6739], ["O", 0.7542, 0.8286, 0.7536], ["O", 0.9643, 0.9682, 0.6119], ["O", 0.2376, 0.4187, 0.6936]]}, "structure_after_r2scan": {"lattice_angstrom": [[9.567, 5.524, 0.0], [-9.567, 5.524, 0.0], [0.0, 0.0, 49.005]], "sites_fractional": [["Ga", 0.0068, 0.5023, 0.5742], ["Ga", 0.1621, 0.8286, 0.5725], ["Ga", 0.9989, 0.9919, 0.574], ["Ga", 0.1596, 0.3264, 0.5748], ["Ga", 0.3333, 0.6703, 0.5727], ["Ga", 0.3318, 0.1598, 0.565], ["Ga", 0.4918, 0.4955, 0.5758], ["Ga", 0.6651, 0.8329, 0.5669], ["Ga", 0.4983, 0.0127, 0.5757], ["Ga", 0.6739, 0.336, 0.5767], ["Ga", 0.831, 0.6703, 0.5731], ["Ga", 0.8312, 0.1701, 0.5722], ["N", 0.1675, 0.6649, 0.5585], ["N", 0.3302, 0.9943, 0.5576], ["N", 0.164, 0.1631, 0.56], ["N", 0.3282, 0.496, 0.5611], ["N", 0.5012, 0.8416, 0.5604], ["N", 0.502, 0.3325, 0.5616], ["N", 0.6564, 0.6604, 0.5595], ["N", 0.8348, 0.0008, 0.5601], ["N", 0.6668, 0.1717, 0.5597], ["N", 0.8358, 0.5028, 0.5615], ["N", 0.9959, 0.8317, 0.5582], ["N", 0.0002, 0.3326, 0.5594], ["Ga", 0.166, 0.6659, 0.5197], ["Ga", 0.3329, 0.9968, 0.5186], ["Ga", 0.1643, 0.1665, 0.5194], ["Ga", 0.3324, 0.4992, 0.5208], ["Ga", 0.4984, 0.8349, 0.5198], ["Ga", 0.5033, 0.3356, 0.52], ["Ga", 0.6656, 0.6644, 0.5194], ["Ga", 0.8351, 0.0017, 0.5195], ["Ga", 0.6662, 0.1676, 0.5203], ["Ga", 0.8343, 0.5001, 0.521], ["Ga", 0.9997, 0.8332, 0.5195], ["Ga", 0.0005, 0.3343, 0.5201], ["N", 0.0, 0.5, 0.5065], ["N", 0.1667, 0.8333, 0.5065], ["N", 0.0, 0.0, 0.5065], ["N", 0.1667, 0.3333, 0.5065], ["N", 0.3333, 0.6667, 0.5065], ["N", 0.3333, 0.1667, 0.5065], ["N", 0.5, 0.5, 0.5065], ["N", 0.6667, 0.8333, 0.5065], ["N", 0.5, 0.0, 0.5065], ["N", 0.6667, 0.3333, 0.5065], ["N", 0.8333, 0.6667, 0.5065], ["N", 0.8333, 0.1667, 0.5065], ["Ga", 0.0, 0.5, 0.4665], ["Ga", 0.1667, 0.8333, 0.4665], ["Ga", 0.0, 0.0, 0.4665], ["Ga", 0.1667, 0.3333, 0.4665], ["Ga", 0.3333, 0.6667, 0.4665], ["Ga", 0.3333, 0.1667, 0.4665], ["Ga", 0.5, 0.5, 0.4665], ["Ga", 0.6667, 0.8333, 0.4665], ["Ga", 0.5, 0.0, 0.4665], ["Ga", 0.6667, 0.3333, 0.4665], ["Ga", 0.8333, 0.6667, 0.4665], ["Ga", 0.8333, 0.1667, 0.4665], ["N", 0.1667, 0.6667, 0.4535], ["N", 0.3333, 1.0, 0.4535], ["N", 0.1667, 0.1667, 0.4535], ["N", 0.3333, 0.5, 0.4535], ["N", 0.5, 0.8333, 0.4535], ["N", 0.5, 0.3333, 0.4535], ["N", 0.6667, 0.6667, 0.4535], ["N", 0.8333, 1.0, 0.4535], ["N", 0.6667, 0.1667, 0.4535], ["N", 0.8333, 0.5, 0.4535], ["N", 0.0, 0.8333, 0.4535], ["N", 1.0, 0.3333, 0.4535], ["Ga", 0.1667, 0.6667, 0.4136], ["Ga", 0.3333, 1.0, 0.4136], ["Ga", 0.1667, 0.1667, 0.4136], ["Ga", 0.3333, 0.5, 0.4136], ["Ga", 0.5, 0.8333, 0.4136], ["Ga", 0.5, 0.3333, 0.4136], ["Ga", 0.6667, 0.6667, 0.4136], ["Ga", 0.8333, 1.0, 0.4136], ["Ga", 0.6667, 0.1667, 0.4136], ["Ga", 0.8333, 0.5, 0.4136], ["Ga", 0.0, 0.8333, 0.4136], ["Ga", 1.0, 0.3333, 0.4136], ["N", 0.0, 0.5, 0.4005], ["N", 0.1667, 0.8333, 0.4005], ["N", 0.0, 0.0, 0.4005], ["N", 0.1667, 0.3333, 0.4005], ["N", 0.3333, 0.6667, 0.4005], ["N", 0.3333, 0.1667, 0.4005], ["N", 0.5, 0.5, 0.4005], ["N", 0.6667, 0.8333, 0.4005], ["N", 0.5, 0.0, 0.4005], ["N", 0.6667, 0.3333, 0.4005], ["N", 0.8333, 0.6667, 0.4005], ["N", 0.8333, 0.1667, 0.4005], ["Ga", 0.0, 0.5, 0.3606], ["Ga", 0.1667, 0.8333, 0.3606], ["Ga", 0.0, 0.0, 0.3606], ["Ga", 0.1667, 0.3333, 0.3606], ["Ga", 0.3333, 0.6667, 0.3606], ["Ga", 0.3333, 0.1667, 0.3606], ["Ga", 0.5, 0.5, 0.3606], ["Ga", 0.6667, 0.8333, 0.3606], ["Ga", 0.5, 0.0, 0.3606], ["Ga", 0.6667, 0.3333, 0.3606], ["Ga", 0.8333, 0.6667, 0.3606], ["Ga", 0.8333, 0.1667, 0.3606], ["N", 0.1667, 0.6667, 0.3475], ["N", 0.3333, 1.0, 0.3475], ["N", 0.1667, 0.1667, 0.3475], ["N", 0.3333, 0.5, 0.3475], ["N", 0.5, 0.8333, 0.3475], ["N", 0.5, 0.3333, 0.3475], ["N", 0.6667, 0.6667, 0.3475], ["N", 0.8333, 1.0, 0.3475], ["N", 0.6667, 0.1667, 0.3475], ["N", 0.8333, 0.5, 0.3475], ["N", 0.0, 0.8333, 0.3475], ["N", 1.0, 0.3333, 0.3475], ["H", 0.3333, 1.0, 0.3267], ["H", 0.1667, 0.1667, 0.3267], ["H", 0.3333, 0.5, 0.3267], ["H", 0.5, 0.8333, 0.3267], ["H", 0.6667, 0.6667, 0.3267], ["H", 0.6667, 0.1667, 0.3267], ["H", 0.8333, 0.5, 0.3267], ["H", 0.0, 0.8333, 0.3267], ["H", 1.0, 0.3333, 0.3267], ["Ga", 0.0095, 0.5058, 0.998], ["Ga", 0.1685, 0.8335, 0.9988], ["Ga", 0.9846, 0.9826, 0.0003], ["Ga", 0.1653, 0.3275, 0.9991], ["Ga", 0.3394, 0.6703, 0.0066], ["Ga", 0.339, 0.1633, 0.9986], ["Ga", 0.4991, 0.5059, 0.9995], ["Ga", 0.6861, 0.8294, 0.0016], ["Ga", 0.5015, 0.9914, 0.9977], ["Ga", 0.6739, 0.355, 0.9982], ["Ga", 0.8349, 0.6796, 0.0006], ["Ga", 0.8306, 0.1818, 0.9949], ["N", 0.1732, 0.6717, 0.0133], ["N", 0.3375, 0.997, 0.0123], ["N", 0.164, 0.1563, 0.0109], ["N", 0.3303, 0.4978, 0.0134], ["N", 0.5141, 0.8325, 0.0132], ["N", 0.4986, 0.3374, 0.0119], ["N", 0.6629, 0.6576, 0.0159], ["N", 0.8349, 0.0136, 0.0129], ["N", 0.6615, 0.1736, 0.0103], ["N", 0.8456, 0.5122, 0.0125], ["N", 0.0075, 0.8334, 0.0146], ["N", 0.0017, 0.3359, 0.0118], ["Ga", 0.1651, 0.6671, 0.0533], ["Ga", 0.3338, 0.9995, 0.0522], ["Ga", 0.1662, 0.1644, 0.0518], ["Ga", 0.333, 0.498, 0.0535], ["Ga", 0.5037, 0.8355, 0.0535], ["Ga", 0.5003, 0.3339, 0.0521], ["Ga", 0.666, 0.6651, 0.0544], ["Ga", 0.8343, 0.0038, 0.0527], ["Ga", 0.6663, 0.168, 0.0511], ["Ga", 0.8352, 0.5018, 0.0523], ["Ga", 0.0012, 0.8333, 0.0536], ["Ga", 0.9993, 0.3329, 0.0518], ["N", 0.0, 0.5, 0.0661], ["N", 0.1667, 0.8333, 0.0661], ["N", 0.0, 0.0, 0.0661], ["N", 0.1667, 0.3333, 0.0661], ["N", 0.3333, 0.6667, 0.0661], ["N", 0.3333, 0.1667, 0.0661], ["N", 0.5, 0.5, 0.0661], ["N", 0.6667, 0.8333, 0.0661], ["N", 0.5, 0.0, 0.0661], ["N", 0.6667, 0.3333, 0.0661], ["N", 0.8333, 0.6667, 0.0661], ["N", 0.8333, 0.1667, 0.0661], ["Ga", 0.0, 0.5, 0.106], ["Ga", 0.1667, 0.8333, 0.106], ["Ga", 0.0, 0.0, 0.106], ["Ga", 0.1667, 0.3333, 0.106], ["Ga", 0.3333, 0.6667, 0.106], ["Ga", 0.3333, 0.1667, 0.106], ["Ga", 0.5, 0.5, 0.106], ["Ga", 0.6667, 0.8333, 0.106], ["Ga", 0.5, 0.0, 0.106], ["Ga", 0.6667, 0.3333, 0.106], ["Ga", 0.8333, 0.6667, 0.106], ["Ga", 0.8333, 0.1667, 0.106], ["N", 0.1667, 0.6667, 0.1191], ["N", 0.3333, 1.0, 0.1191], ["N", 0.1667, 0.1667, 0.1191], ["N", 0.3333, 0.5, 0.1191], ["N", 0.5, 0.8333, 0.1191], ["N", 0.5, 0.3333, 0.1191], ["N", 0.6667, 0.6667, 0.1191], ["N", 0.8333, 1.0, 0.1191], ["N", 0.6667, 0.1667, 0.1191], ["N", 0.8333, 0.5, 0.1191], ["N", 0.0, 0.8333, 0.1191], ["N", 1.0, 0.3333, 0.1191], ["Ga", 0.1667, 0.6667, 0.159], ["Ga", 0.3333, 1.0, 0.159], ["Ga", 0.1667, 0.1667, 0.159], ["Ga", 0.3333, 0.5, 0.159], ["Ga", 0.5, 0.8333, 0.159], ["Ga", 0.5, 0.3333, 0.159], ["Ga", 0.6667, 0.6667, 0.159], ["Ga", 0.8333, 1.0, 0.159], ["Ga", 0.6667, 0.1667, 0.159], ["Ga", 0.8333, 0.5, 0.159], ["Ga", 0.0, 0.8333, 0.159], ["Ga", 1.0, 0.3333, 0.159], ["N", 0.0, 0.5, 0.1721], ["N", 0.1667, 0.8333, 0.1721], ["N", 0.0, 0.0, 0.1721], ["N", 0.1667, 0.3333, 0.1721], ["N", 0.3333, 0.6667, 0.1721], ["N", 0.3333, 0.1667, 0.1721], ["N", 0.5, 0.5, 0.1721], ["N", 0.6667, 0.8333, 0.1721], ["N", 0.5, 0.0, 0.1721], ["N", 0.6667, 0.3333, 0.1721], ["N", 0.8333, 0.6667, 0.1721], ["N", 0.8333, 0.1667, 0.1721], ["Ga", 0.0, 0.5, 0.212], ["Ga", 0.1667, 0.8333, 0.212], ["Ga", 0.0, 0.0, 0.212], ["Ga", 0.1667, 0.3333, 0.212], ["Ga", 0.3333, 0.6667, 0.212], ["Ga", 0.3333, 0.1667, 0.212], ["Ga", 0.5, 0.5, 0.212], ["Ga", 0.6667, 0.8333, 0.212], ["Ga", 0.5, 0.0, 0.212], ["Ga", 0.6667, 0.3333, 0.212], ["Ga", 0.8333, 0.6667, 0.212], ["Ga", 0.8333, 0.1667, 0.212], ["N", 0.1667, 0.6667, 0.2251], ["N", 0.3333, 1.0, 0.2251], ["N", 0.1667, 0.1667, 0.2251], ["N", 0.3333, 0.5, 0.2251], ["N", 0.5, 0.8333, 0.2251], ["N", 0.5, 0.3333, 0.2251], ["N", 0.6667, 0.6667, 0.2251], ["N", 0.8333, 1.0, 0.2251], ["N", 0.6667, 0.1667, 0.2251], ["N", 0.8333, 0.5, 0.2251], ["N", 0.0, 0.8333, 0.2251], ["N", 1.0, 0.3333, 0.2251], ["H", 0.3333, 1.0, 0.2459], ["H", 0.1667, 0.1667, 0.2459], ["H", 0.3333, 0.5, 0.2459], ["H", 0.5, 0.8333, 0.2459], ["H", 0.6667, 0.6667, 0.2459], ["H", 0.6667, 0.1667, 0.2459], ["H", 0.8333, 0.5, 0.2459], ["H", 0.0, 0.8333, 0.2459], ["H", 1.0, 0.3333, 0.2459], ["Sc", 0.2933, 0.8804, 0.8841], ["Sc", 0.5121, 0.9967, 0.8157], ["O", 0.9803, 0.8759, 0.8027], ["O", 0.5421, 0.42, 0.6714], ["Nd", 0.7137, 0.3227, 0.9291], ["O", 0.8127, 0.7102, 0.6081], ["O", 0.6922, 0.3566, 0.6151], ["O", 0.8161, 0.5197, 0.7144], ["Nd", 0.8037, 0.9822, 0.9425], ["Nd", 0.6651, 0.6248, 0.6444], ["Nd", 0.3796, 0.3507, 0.9361], ["O", 0.2917, 0.1623, 0.6658], ["Sc", 0.2775, 0.6094, 0.7012], ["Nd", 0.6605, 0.6291, 0.8735], ["Nd", 0.4458, 0.2528, 0.6315], ["N", 0.1505, 0.8242, 0.6091], ["N", 0.7246, 0.2438, 0.7416], ["O", 0.563, 0.9654, 0.7757], ["Sc", 0.0057, 0.8183, 0.6314], ["O", 0.0315, 0.4957, 0.6113], ["O", 0.9445, 0.82, 0.7105], ["O", 0.1934, 0.3283, 0.9625], ["N", 0.421, 0.2281, 0.7202], ["O", 0.6488, 0.7706, 0.9225], ["Nd", 0.9685, 0.3011, 0.6951], ["O", 0.4773, 0.9383, 0.9084], ["O", 0.3773, 0.1604, 0.961], ["O", 0.4524, 0.4415, 0.8548], ["Sc", 0.709, 0.6383, 0.9408], ["N", 0.8183, 0.1956, 0.9562], ["Sc", 0.0314, 0.6504, 0.9325], ["O", 0.4781, 0.691, 0.8778], ["Nd", 0.7807, 0.0691, 0.7521], ["Sc", 0.3558, 0.3155, 0.6918], ["O", 0.2546, 0.0081, 0.9078], ["N", 0.504, 0.0383, 0.6734], ["O", 0.3493, 0.6853, 0.6097], ["N", 0.918, 0.4528, 0.9087], ["O", 0.283, 0.4615, 0.9106], ["Nd", 0.6966, 0.6538, 0.7188], ["O", 0.4082, 0.9081, 0.8497], ["Sc", 1.0, 0.6747, 0.6882], ["Nd", 0.1937, 0.9646, 0.826], ["Nd", 0.508, 0.4004, 0.8114], ["N", 0.8702, 0.6204, 0.6558], ["N", 0.9659, 0.2299, 0.7907], ["O", 0.0031, 0.1014, 0.7315], ["Sc", 0.1677, 0.7117, 0.7527], ["O", 0.981, 0.1071, 0.9156], ["O", 0.1711, 0.4929, 0.8499], ["Sc", 0.8979, 0.975, 0.6956], ["Sc", 0.325, 0.497, 0.8703], ["N", 0.707, 0.0733, 0.8328], ["O", 0.4415, 0.6413, 0.7265], ["Nd", 0.7929, 0.2799, 0.806], ["O", 0.2338, 0.9358, 0.7511], ["O", 0.7017, 0.971, 0.6451], ["O", 0.5037, 0.5495, 0.9624], ["Nd", 0.4169, 0.7136, 0.9262], ["Sc", 0.8646, 0.4588, 0.7491], ["Nd", 0.1583, 0.4812, 0.8027], ["Nd", 0.4872, 0.7077, 0.7693], ["O", 0.3933, 0.7051, 0.6682], ["N", 0.0744, 0.481, 0.7444], ["O", 0.1369, 0.8463, 0.6651], ["N", 0.3573, 0.4664, 0.7859], ["O", 0.1028, 0.0759, 0.8487], ["N", 0.4832, 0.0631, 0.6117], ["Sc", 0.3308, 0.9757, 0.9428], ["Nd", 0.0416, 0.3418, 0.9311], ["O", 0.6026, 0.4731, 0.9135], ["O", 0.4514, 0.9071, 0.9633], ["O", 0.7189, 0.5895, 0.8306], ["O", 0.7079, 0.4518, 0.9641], ["O", 0.4759, 0.4665, 0.6133], ["Sc", 0.6633, 0.1253, 0.6369], ["Nd", 0.2191, 0.5022, 0.6357], ["O", 0.7988, 0.2886, 0.6637], ["O", 0.8287, 0.1769, 0.6093], ["O", 0.2836, 0.7068, 0.7836], ["O", 0.0496, 0.5267, 0.9614], ["Nd", 0.1786, 0.3425, 0.7501], ["N", 0.459, 0.1503, 0.8062], ["Sc", 0.8789, 0.4587, 0.6384], ["O", 0.2038, 0.7042, 0.9085], ["Nd", 0.0235, 0.9435, 0.8894], ["O", 0.8942, 0.7207, 0.9189], ["O", 0.1533, 0.8303, 0.9609], ["O", 0.2093, 0.7436, 0.7117], ["Nd", 0.908, 0.0282, 0.8248], ["O", 0.7979, 0.8777, 0.8652], ["Nd", 0.6388, 0.2838, 0.6985], ["Sc", 0.5926, 0.8965, 0.6786], ["O", 0.136, 0.2937, 0.6123], ["O", 0.9759, 0.6746, 0.765], ["Nd", 0.3306, 0.856, 0.6365], ["O", 0.9892, 0.1363, 0.6694], ["N", 0.1075, 0.8106, 0.8618], ["O", 0.753, 0.0252, 0.7055], ["O", 0.9502, 0.5086, 0.8207], ["Nd", 0.618, 0.934, 0.8722], ["Nd", 0.0288, 0.5717, 0.8667], ["Nd", 0.0085, 0.9048, 0.755], ["O", 0.732, 0.4498, 0.7839], ["Nd", 0.4689, 0.1176, 0.7592], ["O", 0.7092, 0.7817, 0.6823], ["Nd", 0.2925, 0.9911, 0.6976], ["Sc", 0.87, 0.6246, 0.8037], ["N", 0.8221, 0.8215, 0.9738], ["Sc", 0.9508, 0.1213, 0.6296], ["O", 0.0763, 0.5163, 0.6717], ["O", 0.739, 0.8057, 0.7542], ["O", 0.9949, 0.9903, 0.6118], ["O", 0.22, 0.3935, 0.7002]]}, "definitions": "The barrier for holes is the channel's valence edge less the insulator's, and that for electrons is the insulator's conduction edge less the channel's. By our own rule, the glass's valence edge passes over one filled level for every 20 anions, which in oxides usually puts it 0.2 to 0.7 eV under the highest, and with nitrogen can put it further. Its conduction edge passes over up to as many empty levels that are spread over fewer than ten atoms.", "run_times": ["r²SCAN and HSE06 on the channel's crystal in our DFT code (4 atoms): 11 s on 16 vCPUs (Intel Xeon).", "melt, quench and vibrations of the glass with PET-MAD, 6 runs (99 atoms): 1,910 to 2,175 s each on 4 vCPUs (AMD EPYC).", "r²SCAN relaxation of the glass in our DFT code, 6 runs (99 atoms): 373 to 821 s each on 16 vCPUs (Intel Xeon).", "levels of the glass in our DFT code, once with HSE06 and twice with dielectric-dependent PBE0, 6 runs (99 atoms): 440 to 670 s each on 16 vCPUs (Intel Xeon).", "melt and quench of the insulator on the channel with PET-MAD, 10 runs (282 atoms): 551 to 1,430 s each on 16 vCPUs (AMD EPYC, Intel Xeon).", "r²SCAN relaxation of the stack in our DFT code, 10 runs (372 atoms): 757 to 1,486 s each on 16 vCPUs (Intel Xeon)."]}